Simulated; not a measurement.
{"formula": "MgSn4Te5", "space_group": "R-3m", "property": "orbital make-up of the electronic states", "method": {"name": "r²SCAN+rVV10, with Löwdin's projections of the states", "program": "our DFT code", "known_error": "In our tests on 61 crystals, our DFT code and VASP agreed within 0.05 eV on a centre and 1 point on a share nine times in ten, but another choice of orbitals often changes a share by 10 to 60% of itself, and typically moves a centre by 0.1 eV, or by 0.3 for an early metal's d and 0.7 for a metal's p."}, "notes": ["Our DFT code projects the states on free atoms' orbitals, made orthogonal by Löwdin's method, and our own script averages over energy, so counts and shares are approximate.", "A shell's centre is the mean energy of the middle 80% of its filled states, over all its element's atoms, and its marks are the means around their 10% and 90% points. Its count includes its share of the bonds, so a formally empty shell has one too.", "Energies are from the Fermi level, and states are counted down to −17 eV. A shell may have gaps between its marks, so its centre is a mean and needn't be a level. Weight in a distant band can pull a mark far out, and the centre too.", "Densities of states are of both spins, and are converged to about 5%, except beside narrow peaks and in dips. Those at the Fermi level are averaged over about 0.1 eV, so beside a steep edge they take in its tail.", "The rest of the states lies in shells that aren't named, such as most elements' outer s, or in no orbital, as between the atoms. Most metals' empty p shells aren't projected on, so their neighbours' counts and shares take in part of that weight.", "These states are calculated without spin–orbit coupling, which would split Sn 5p and Te 5p."], "caution": "The crystal's structure or ground state is in some doubt; see the notes after the results.", "structure": {"cell": {"a": 4.434, "c": 54.104}, "sites": [["Mg", "3a", 0, 0, 0], ["Sn", "6c", 0, 0, 0.2007], ["Sn", "6c", 0, 0, 0.3981], ["Te", "3b", 0, 0, 0.5], ["Te", "6c", 0, 0, 0.0985], ["Te", "6c", 0, 0, 0.3037]], "relaxed_in": "r²SCAN+rVV10", "starting_structure": "a calculated one from the Alexandria database"}, "values": {"filled_shells": {"Sn 5s": {"electrons_per_atom": 1.9, "centre_eV": -6.8, "lower_mark_eV": -9.9, "upper_mark_eV": -1.5}, "Sn 5p": {"electrons_per_atom": 1.9, "centre_eV": null, "lower_mark_eV": null, "upper_mark_eV": -1.9}, "Te 5s": {"electrons_per_atom": 1.8, "centre_eV": -11.97, "lower_mark_eV": -12.8, "upper_mark_eV": -8.5}, "Te 5p": {"electrons_per_atom": 4.5, "centre_eV": -3.41, "lower_mark_eV": -6.6, "upper_mark_eV": -1.5}}, "states_at_the_fermi_level_per_eV_per_atom": 0.002, "mean_states_per_eV_per_atom_in_ranges_from_the_fermi_level": {"−1.5 to 0 eV": 0.25, "−0.3 to 0 eV": 0.001, "0 to 0.3 eV": 0.095, "0 to 1.5 eV": 0.51}, "shares_at_the_fermi_level_percent": {"Sn 5p": 70, "Te 5p": 6, "Te 5s": 4, "Sn 5s": 2, "the rest": 19}, "states_at_the_fermi_level_per_eV_per_atom_of_its_element": {"Sn 5s": 0.0, "Sn 5p": 0.003, "Te 5s": 0.0, "Te 5p": 0.0}}, "ground_state": {"method": "r²SCAN+rVV10", "program": "our DFT code", "energy_above_hull_meV_per_atom": 26, "magnetic_order": "none"}, "notes_on_the_results": {"notes": ["Part of Sn 5p lies far down, among the s bands, which pull its lower mark down to −11.5 eV, and can pull its centre too, which comes out at −4.53 eV, so neither is given as a value.", "Within 1.5 eV of the Fermi level the density of states, per eV and atom and averaged over about 0.1 eV, is highest (0.82) at +0.80 eV. It stays above half of that from +0.38 to +1.23 eV. Unaveraged, it is under 0.002, as in a gap or a very light band, from about −0.23 to +0.07 eV.", "The remaining notes are on the crystal's structure and ground state.", "The ground state's bands, in r²SCAN+rVV10, touch or overlap only slightly, and that functional can close a real gap."]}, "run_times": {"this_property": ["Our DFT code, r²SCAN+rVV10 single point with density of states (10 atoms, 8×8×8 k-mesh, 17×17×17 k-mesh for the density of states): 69 s on 16 vCPUs (AMD EPYC)."]}}